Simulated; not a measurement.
{"formula": "Sb2Te2Se", "space_group": "R-3m", "property": "relaxed structure and ground state", "method": {"name": "PBE0", "program": "dft", "in_general": "The crystal is relaxed with density functional theory in a plane-wave PAW code, using PBE0, a hybrid functional with a quarter of exact exchange, with spin. DFT starts from a learned potential's guess (PET-MAD or PET-OMat) where that lies near the starting structure, and from the starting structure too where the guess goes far. A few collinear magnetic orders are tried wherever a moment survives, and the relaxation keeps the starting symmetry unless such an order lowers it. All this is at 0 K, for perfectly ordered crystals, without zero-point energy, spin–orbit coupling, a Hubbard U or long-range dispersion forces. Here r²SCAN relaxes each crystal first and searches its magnetic orders. PBE0 then relaxes it again on a coarser k-mesh, and its energy is corrected to the usual mesh by the change that r²SCAN shows between the two. In HSE06, where we tested it, that leaves an error of about 2 meV per atom in an insulator, and up to 20 in a metal. Where both functionals give a crystal no moments and a gap of over 0.15 eV, and r²SCAN shows that the coarser mesh displaces its structure, that is corrected in the same way.", "caveats": ["PBE0 is meant for wide gaps. In our tests, those that it put under 5 eV were 0.5 eV too wide on average, though ZnO's and AgCl's were a little too narrow.", "Spin–orbit coupling, which is left out, may narrow this gap. In our tests on 257 tellurides, pooled over methods from PBE and r²SCAN to hybrids and G₀W₀, it took 0.2 eV off the gap in the median, and up to 0.6."]}, "values": {"volume_Å3_per_atom": 32.21, "density_g_per_cm3": 5.96, "formation_energy_eV_per_atom": -0.173, "band_gap_eV": 1.1, "least_direct_gap_eV": 1.1, "magnetic_order": "none"}, "structure": {"cell": {"a": 4.192, "c": 31.749}, "sites": [["Sb", "6c", 0, 0, 0.3897], ["Te", "6c", 0, 0, 0.223], ["Se", "3a", 0, 0, 0]], "relaxed_in": "PBE0", "starting_structure": "a measured one from the Crystallography Open Database", "before_relaxation": {"space_group": "R-3m", "cell": {"a": 4.188, "c": 29.937}, "sites": [["Sb", "6c", 0, 0, 0.3942], ["Te", "6c", 0, 0, 0.2146], ["Se", "3a", 0, 0, 0]]}}, "measured": ["Measured at 302 K: a = 4.188 Å and c = 29.937 Å (Anderson and Krause, Acta Crystallographica B, 1974; COD 9007591). The relaxed volume is 6.3% larger. In the measured cell, the relaxed fractional coordinates put every atom within 0.26 Å of its measured place."], "notes_on_the_results": {"notes": ["Relaxed Sb₂Te₂Se: space group R-3m, 5 atoms in the primitive cell, 32.21 Å³ per atom, 5.96 g/cm³", "Neighbours: Sb has 3 Te at 2.96 Å and 3 Se at 3.01 Å [SbTe₃Se₃ octahedron]. Te has 3 Sb at 2.96 Å. Se has 6 Sb at 3.01 Å.", "The strongest bonds, judged by their lengths, form layers, and the shortest contact between those is Te–Te at 4.32 Å.", "DFT ends in this structure both from the starting structure and from a learned potential's guess. Those two relaxations were in r²SCAN, from whose result PBE0 went on.", "Formation energy: −0.173 eV per atom, from rhombohedral Sb (space group R-3m), trigonal Te (space group P3_121) and trigonal Se (space group P3_121).", "Magnetism: no moments.", "r²SCAN had relaxed the crystal to 32.34 Å³ per atom.", "Band gap (PBE0): 1.10 eV, direct, at Γ. Spin–orbit coupling, which is left out, may narrow this gap. In our tests on 257 tellurides, pooled over methods from PBE and r²SCAN to hybrids and G₀W₀, it took 0.2 eV off the gap in the median, and up to 0.6. On this structure r²SCAN's gap is 0.45 eV, and direct. PBE0 is meant for wide gaps. In our tests, those that it put under 5 eV were 0.5 eV too wide on average, though ZnO's and AgCl's were a little too narrow."]}, "run_times": {"this_calculation": ["r²SCAN single point, 4 runs (5 atoms): from 4 s (50 k-points) to 8 s (392 k-points) on 4 vCPUs (AMD EPYC), summing to 23 s.", "r²SCAN relaxation, 3 runs (5 atoms): from 8 s (100 k-points, 6 steps) to 37 s (338 k-points, 6 steps) on 4 vCPUs (AMD EPYC), summing to 54 s.", "PBE0 relaxation (5 atoms, 50 k-points, 8 steps): 30 s on 16 vCPUs (AMD EPYC).", "r²SCAN single point with band energies, 2 runs (5 atoms, 169 k-points): 6 s (bands at 14 k-points) and 9 s (bands at 88 k-points) on 4 vCPUs (AMD EPYC).", "PBE0 single point (5 atoms, 100 k-points): 10 s on 16 vCPUs (AMD EPYC).", "PBE0 single point with band energies (5 atoms, 100 k-points, bands at 6 k-points): 18 s on 16 vCPUs (AMD EPYC).", "Together these used 22 vCPU-minutes."]}}